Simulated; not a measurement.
{"formula": "YCuSbO", "space_group": "P4/nmm", "property": "electric field gradients and quadrupole couplings", "method": {"name": "r²SCAN", "program": "dft", "known_error": "In our tests on 74 crystals, 83 quadrupole couplings of various elements lay typically 10% from the measured ones, and within 25% four times in five, though small ones can be far off."}, "notes": ["The gradients are for atoms at rest. Vzz is the tensor's principal value of largest size. A coupling is the size of eQVzz/h, for the isotope's tabulated quadrupole moment Q (Stone, IAEA, INDC(NDS)-0833, 2021).", "Spin–orbit coupling is left out, which can move the gradients at and beside Sb. In our tests it moved some heavy elements' by next to nothing, and Bi's in Bi₂Se₃ by over half."], "caution": "Some of these results are doubtful; see the notes after them.", "values": {"sites": {"Y": {"Vzz_1e21_V_per_m2": 6.33, "asymmetry": 0.0}, "Cu": {"Vzz_1e21_V_per_m2": 0.51, "asymmetry": 0.0, "Vzz_axis": "along c", "isotope": "63Cu", "quadrupole_coupling_size_MHz": 2.7, "highest_NQR_line_MHz": 1.35}, "Sb": {"Vzz_1e21_V_per_m2": -20.7, "asymmetry": 0.0, "isotope": "121Sb", "quadrupole_coupling_size_MHz": 271, "highest_NQR_line_MHz": 81.3}, "O": {"Vzz_1e21_V_per_m2": 1.08, "asymmetry": 0.0, "isotope": "17O", "quadrupole_coupling_size_MHz": 0.668, "highest_NQR_line_MHz": 0.2}}}, "structure": {"origin_choice": 2, "cell": {"a": 3.863, "c": 9.99}, "sites": [["Y", "2c", 0.25, 0.25, 0.3891], ["Cu", "2a", 0.75, 0.25, 0], ["Sb", "2c", 0.25, 0.25, 0.8223], ["O", "2b", 0.75, 0.25, 0.5]], "relaxed_in": "r²SCAN", "starting_structure": "a guess, made by putting other elements into a structure that a learned potential had relaxed, and scaling its cell"}, "ground_state": {"method": "r²SCAN", "program": "dft", "energy_above_hull_meV_per_atom": 31, "magnetic_order": "none"}, "notes_on_the_results": {"notes": ["At Cu, a coarser mesh of k-points changes the gradient by 7%.", "By Löwdin's projections, Cu's d orbitals hold 9.77 electrons, and dxy + dx²−y² − (dxz + dyz)/2 − dz² is +0.03, with z along the axis of Vzz. These counts move charge from anions to cations, so they compare only between sites with like neighbours, and to about 0.03 electron. A positive imbalance makes Vzz more positive, but uneven p orbitals, which aren't counted, often outweigh it.", "At Y, Sb and O, a coarser mesh of k-points may change the gradient by up to a quarter, or by 0.04 × 10²¹ V/m² where it is small."]}, "run_times": {"this_property": ["r²SCAN single point with electric field gradients (8 atoms, 2,700 k-points): 11 s on 16 vCPUs (AMD EPYC).", "r²SCAN single point with electric field gradients (8 atoms, 1,296 k-points): 21 s on 4 vCPUs (AMD EPYC).", "r²SCAN single point (8 atoms, 588 k-points): 16 s on 4 vCPUs (AMD EPYC).", "Together these used 5.4 vCPU-minutes."]}}